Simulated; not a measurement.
{"formula": "PaHTe2", "space_group": "R3m", "property": "band gap", "method": {"name": "HSE06, without phonons or spin–orbit coupling, but for the values that name the coupling", "program": "dft", "known_error": "In our three tests on gaps that end in an empty f level, HSE06 without spin–orbit coupling lay 0 to 1.1 eV above the measured optical gap."}, "notes": ["HSE06's band edges were sought on its k-mesh, at points where the ground state's bands lie at or near their edges, and where its own levels pointed to a narrower gap. So a place that symmetry doesn't fix is usually taken from those bands, and is only rough.", "The change that spin–orbit coupling makes to the gap is from HSE06 made self-consistent with it.", "Coordinates of k are in the reciprocal axes of the conventional cell.", "The remaining notes are on the crystal's structure and ground state.", "Few compounds of Pa have been made, so a missing competing phase is likelier than usual."], "structure": {"cell": {"a": 4.005, "c": 21.947}, "sites": [["Pa", "3a", 0, 0, 0], ["H", "3a", 0, 0, 0.3332], ["Te", "3a", 0, 0, 0.5751], ["Te", "3a", 0, 0, 0.758]], "relaxed_in": "r²SCAN+rVV10", "starting_structure": "a calculated one from the Alexandria database"}, "values": {"band_gap_eV": 1.5, "gap_type": "indirect", "valence_top_at": "near k = (0.08, 0.08, 0)", "conduction_bottom_at": "near k = (0.33, 0.34, 0.57)", "least_direct_gap_eV": 1.84, "least_direct_gap_at": "near k = (0.08, 0.08, 0)", "band_gap_with_spin_orbit_eV": 1.33, "least_direct_gap_with_spin_orbit_eV": 1.65}, "ground_state": {"method": "r²SCAN+rVV10", "program": "dft", "energy_above_hull_meV_per_atom": 0, "band_gap_eV": 0.99, "band_gap_with_spin_orbit_eV": 0.82, "magnetic_order": "none"}, "run_times": {"this_property": ["HSE06 single point with band energies, 2 runs (4 atoms): 17 s (32 k-points, bands at 4 k-points) and 1.7 min (196 k-points, bands at 9 k-points) on 16 vCPUs (AMD EPYC).", "HSE06+SOC single point with band energies (4 atoms, 32 k-points, bands at 4 k-points): 74 s on 16 vCPUs (AMD EPYC).", "Together these used 51 vCPU-minutes."]}}